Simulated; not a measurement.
{"formula": "Rb2H2Se", "space_group": "C2/c", "property": "orbital make-up of the electronic states", "method": {"name": "r²SCAN+rVV10, with Löwdin's projections of the states", "program": "our DFT code", "known_error": "In our tests on 61 crystals, our DFT code and VASP agreed within 0.05 eV on a centre and 1 point on a share nine times in ten, but another choice of orbitals often changes a share by 10 to 60% of itself, and typically moves a centre by 0.1 eV, or by 0.3 for an early metal's d and 0.7 for a metal's p."}, "notes": ["Our DFT code projects the states on free atoms' orbitals, made orthogonal by Löwdin's method, and our own script averages over energy, so counts and shares are approximate.", "A shell's centre is the mean energy of the middle 80% of its filled states, over all its element's atoms, and its marks are the means around their 10% and 90% points. Its count includes its share of the bonds, so a formally empty shell has one too.", "Energies are from the valence-band top, and states are counted down to −12 eV, or −17 for Rb 4p and Se 4p. A shell may have gaps between its marks, so its centre is a mean and needn't be a level. Weight in a distant band can pull a mark far out, and the centre too.", "The shares of the highest filled and the lowest empty state are means over any states that are degenerate with them. Those within 0.3 eV can differ, since a flatter band nearby can outweigh that state.", "These states are calculated without spin–orbit coupling, which would split Rb 4p and Se 4p.", "The remaining notes are on the crystal's structure and ground state.", "The gap in r²SCAN+rVV10 is typically 20 to 30% too narrow, by our tests."], "caution": "Some of these results are doubtful; see the notes after them.", "values": {"filled_shells": {"Rb 4p": {"electrons_per_atom": 6.0, "centre_eV": -10.78, "lower_mark_eV": -11.2, "upper_mark_eV": -10.4}, "H 1s": {"electrons_per_atom": 1.0, "centre_eV": -7.28, "lower_mark_eV": -7.3, "upper_mark_eV": -7.2}, "Se 4p": {"electrons_per_atom": 5.4, "centre_eV": -0.28, "lower_mark_eV": -0.6, "upper_mark_eV": -0.1}}, "shares_within_0.3_eV_of_the_valence_band_top_percent": {"Se 4p": 93, "the rest": 6}, "shares_within_0.3_eV_of_the_conduction_band_bottom_percent": {"H 1s": 29, "Se 4p": 2, "the rest": 69}, "shares_of_the_highest_filled_state_percent": {"Se 4p": 96, "the rest": 4}, "shares_of_the_lowest_empty_state_percent": {"H 1s": 30, "Se 4p": 2, "the rest": 68}}, "structure": {"cell": {"a": 9.917, "b": 5.6, "c": 9.742, "beta": 111.01}, "sites": [["Rb", "8f", 0.127, 0.2312, 0.1276], ["H", "8f", 0.2223, 0.2972, 0.482], ["Se", "4e", 0, 0.7254, 0.25]], "relaxed_in": "r²SCAN+rVV10", "starting_structure": "a calculated one from the Alexandria database"}, "ground_state": {"method": "r²SCAN+rVV10", "program": "our DFT code", "energy_above_hull_meV_per_atom": 0, "magnetic_order": "none"}, "notes_on_the_results": {"notes": ["The highest energy at which Rb 4p holds most of the states is −10.49 eV, and the next band begins 0.05 eV above that.", "The rest of the states lies in shells that aren't named, such as most elements' outer s, or in no orbital, as between the atoms. At the conduction-band bottom it is so large that the named shells are a poor description. Most metals' empty p shells aren't projected on, so their neighbours' counts and shares take in part of that weight."]}, "run_times": {"this_property": ["Our DFT code, r²SCAN+rVV10 single point with density of states (10 atoms, 6×6×6 k-mesh, 12×12×12 k-mesh for the density of states): 30 s on 16 vCPUs (AMD EPYC)."]}}